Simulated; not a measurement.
{"property": "adsorption energy", "adsorbate": "XeF2", "adsorbate_name": "xenon difluoride", "adsorbate_formula": "F2Xe", "surface": "bare TiN(100)", "series": ["Adsorption of fluorinating gases on bare TiN(100), changing the gas", "Adsorption of XeF2 on the metals, nitrides and oxides that meet in selective deposition, changing the surface"], "definition": "The energy of the slab with one adsorbate, less those of the relaxed clean slab and the free adsorbate, so that a negative one means binding. It has no zero-point, thermal or spin–orbit term.", "method": "Plane-wave PAW DFT, with a dipole correction and Gaussian smearing of 0.2 eV, extrapolated to none. r²SCAN+rVV10 relaxed the slabs at a cutoff of 570 eV with a shifted 2×2 mesh, and their energies are single points with a Γ-centred 3×3 mesh. rev-vdW-DF2 and vdW-DF2 each relaxed the lowest structure and its references again, with no search of its own (so a looser form may be lower in it) and with the slab scaled to its own lattice, at 510 eV (570 for vdW-DF2). The free adsorbate is in a box, at Γ with 0.01 eV of smearing. The DFT code's cutoffs are the middle of a smooth edge, and its single points have its search for lower electronic states. The slab's runs have no spin.", "slab": "The slab was cut from the bulk crystal, with 4 atomic layers. The lowest 2 are held at the bulk's places. Its cell has 52 Ti and 52 N, and one adsorbate on one side, which is 0.86 per nm².", "search": "The learned potential PET-MAD with D3 and another learned potential proposed poses from 208 starts and 24 further moves. DFT took a few steps in 7 trials, and went on to relax 4. The search was for the whole molecule, and didn't look for its reactions, whose products may lie much lower. Starts were put in contact, so a barrier may lie between the gas and a structure here.", "known_errors": "Against 5 measured energies of small molecules on RuO₂, IrO₂ and TiN, r²SCAN+rVV10 failed our check. It missed them by 0.47 eV on average (41% of their mean), mostly binding too strongly. The other methods' errors in the energies were 31% in rev-vdW-DF2, 17% in vdW-DF2 and 36% in RPBE. None of those adsorbates split or took the slab's atoms. Against the RPA on its own structures, on Cu, Ru, Mo and TiN, r²SCAN+rVV10 bound molecules more strongly by 0.42 eV on average (44%, in 38 cases), and atoms and radicals by 0.45 eV (12%, in 17). rev-vdW-DF2 did so by 21% and 13%. In 70 random cases, two searches that were at least as thorough as this one differed by over 0.05 eV in five (by up to 1.2 eV, or about 50%), and in a sixth only one of them found a minimum with the molecule whole. So a lower structure is missed in a few per cent or more. In 25 cases, 1.3 to 2 times the area moved the energy by 0.02 eV on average (1%), and 0.19 at most. On ten metallic faces two more held layers moved CO's and O's energies by 0.06 eV on average (2%), and by 0.13 at most. ", "outcome": "No start stayed whole when DFT relaxed it, even one that began with no bond to the surface, so there is no value for the whole adsorbate. The rest is for the lowest product of those starts or of the same at other sites, which needn't be the lowest that there is.", "energy_of_that_product_eV": {"r²SCAN+rVV10": -8.21, "rev-vdW-DF2": -7.34, "vdW-DF2": -7.82}, "agreement": "The 3 functionals agree on the sign. They span 0.87 eV, or 11% of r²SCAN+rVV10's value.", "in_r²SCAN+rVV10": {"geometry": {"about": "A bond here is a distance within 0.4 Å of the sum of two covalent radii, or 0.3 Å with H.", "binding": "It is split into Xe (bonded to the surface's Ti) and 2 × F (bonded to the surface's Ti). Within the adsorbate 2 Xe–F bonds opened.", "bonds_to_the_surface": {"adsorbate F (which had bonds to 1 Xe) to surface Ti (which had 5 N among its neighbours)": {"ang": [1.81, 1.82], "bond_index_ICOBI": [0.78, 0.78]}, "adsorbate Xe (which had bonds to 2 F) to surface Ti (which had 5 N among its neighbours)": {"ang": [3.26], "bond_index_ICOBI": [0.13]}}, "height_of_its_lowest_F_over_the_outermost_N_and_Ti_ang": 2.04, "largest_move_in_the_slab_but_for_H_ang": {"Ti": 0.31}, "shortest_distance_to_its_periodic_images_ang": 6.63}, "rVV10's_term_within_the_whole_eV": -0.25, "bader_charges_e": {"net_on_the_adsorbate's_atoms": -1.36, "at_its_closest_bonds_before_and_after": {"adsorbate F (which had bonds to 1 Xe)": [-0.6, -0.7], "adsorbate Xe (which had bonds to 2 F)": [1.21, 0.03], "surface Ti (which had 5 N among its neighbours)": [1.84, 2.07]}}, "dipole_of_the_free_adsorbate_debye": 0.0, "work_function_clean_and_covered_eV": [2.78, 3.64], "d_band_centre_of_the_clean_site_from_the_fermi_level_eV": {"Ti": 0.83}, "other_relaxed_structures": [{"binding": "It is split into Xe (bonded to the surface's Ti) and 2 × F (bonded to the surface's Ti). Within the adsorbate 2 Xe–F bonds opened.", "energy_from_the_same_zero_eV": -8.18}], "structure": {"about": "In Å, from the slab's nearest atom, with z along the outward normal.", "cell_ang": [[10.77, 0.0, 0.0], [0.0, 10.77, 0.0], [0.0, 0.0, 27.0]], "adsorbate": ["Xe 1.84 2.53 2.97", "F -0.85 4.18 1.82", "F -0.01 -0.02 1.81"], "nearest_atoms_of_the_slab": ["Ti 0.00 0.00 0.00", "Ti -0.83 4.16 0.00", "N 0.42 -2.07 -0.20", "N -1.24 6.24 -0.20", "N -2.08 -0.41 -0.19", "N -2.91 3.74 -0.20", "N 1.25 4.57 -0.19", "N 2.08 0.42 -0.19", "N -0.42 2.08 -0.21", "Ti 1.66 2.50 -0.28", "Ti -1.66 -2.46 -0.31", "Ti -3.31 5.81 -0.31", "Ti 0.83 6.62 -0.31", "Ti 2.48 -1.65 -0.31", "Ti -2.48 1.67 -0.31", "N 3.74 2.91 -0.17"]}}, "as_the_other_functionals_relaxed_it": {"rev-vdW-DF2": {"lattice_longer_by_percent": 0.1, "bond_from_its_F_to_Ti_ang": 1.83}, "vdW-DF2": {"lattice_longer_by_percent": 2.5, "binding": "It is split into Xe (with no bond to the surface) and 2 × F (bonded to the surface's Ti). Within the adsorbate 2 Xe–F bonds opened.", "bond_from_its_F_to_Ti_ang": 1.85}}, "orbital_levels_from_the_vacuum_eV": {"about": "An empty level within 1.2 eV of the vacuum is left out.", "r²SCAN+rVV10": {"free_adsorbate": {"highest_filled": -8.55, "lowest_empty": -3.85}}}, "runs_below": "They are those on the slab with its adsorbate, and any that ran out of memory. The references' had like inputs, and are left out with their warnings. The first steps were stopped after six on purpose, which the DFT code can call a failure.", "run_times": ["relaxations with a learned potential, and not DFT (107 atoms): 28 s on one shared H100.", "search for poses with the learned potential PET-MAD-S 1.6.0 and D3 (107 atoms): 596 s on 16 vCPUs (AMD EPYC).", "r²SCAN+rVV10 first steps from several poses in the DFT code, 2 runs (107 atoms): 553 to 805 s each on 8 vCPUs (AMD EPYC).", "r²SCAN+rVV10 relaxation, 3 runs (107 atoms): 114 to 920 s each on 8 vCPUs (AMD EPYC, Intel Xeon).", "r²SCAN+rVV10 single point, 2 runs (107 atoms): 169 to 536 s each on 16 vCPUs (AMD EPYC).", "run in the DFT code that needed more memory: 362 s on 8 vCPUs (AMD EPYC).", "rev-vdW-DF2 relaxation (107 atoms): 125 s on 8 vCPUs (AMD EPYC).", "rev-vdW-DF2 single point (107 atoms): 92 s on 16 vCPUs (Intel Xeon).", "vdW-DF2 relaxation (107 atoms): 154 s on 8 vCPUs (AMD EPYC).", "vdW-DF2 single point (107 atoms): 112 s on 16 vCPUs (Intel Xeon)."]}